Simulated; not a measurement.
{"material": "amorphous Al₂O₃", "defect": "Sc in place of Al", "method": "These results are calculated by density functional theory, in the hybrid HSE06 unless a key names another functional. The film is modelled by 6 periodic cells, with no surface, which were chosen from 8 for a low energy and a wide gap. First the learned potential PET-MAD-S 1.6 quenched them from the melt at about 60 K/ps, with springs to keep hot anions from pairing. r²SCAN then aged each by keeping whichever of over 100 local disturbances lowered it, and r²SCAN+rVV10 relaxed it to zero stress. Plain r²SCAN then relaxed its atoms once more. Each site is a random Al atom of a cell. The film only relaxes about the defect, and isn't melted or annealed with it, so an impurity that was there during growth may be bonded otherwise. Our plane-wave PAW DFT code relaxed each charge at fixed volume and spin, first in r²SCAN (500 eV) from distorted starts and from the neighbouring charges' structures, and then in HSE06 (450 eV) from the best of those, at the k-point (¼, ¼, ¼), with Γ too for the band edges. Spin–orbit coupling and zero-point motion are left out. Charged cells have Kumagai and Oba's correction, and vertical levels that of Gake et al., both in our own code, with the film's dielectric constants from perturbation theory in r²SCAN, at Γ in one to three of its cells.", "known_error": "In our tests, mostly on vacancies, H and main-group guests in oxides and nitrides, a site's thermodynamic level in HSE06 moved by 0.05 eV in VASP at the same structures (root mean square), by 0.2 in a cell four times as large, and by 0.2 with 60% more starts, which moved a mean of six sites by 0.1. Most hardly moved, and a few by 1 eV or more. Those starts moved HSE06's vertical levels by 0.4 eV, and formation energies in both HSE06 and r²SCAN by 0.2, apart from two sites in Si₃N₄. Where we compared them, HSE06's gaps of such cells lay from about 1.5 eV under measured ones (SiO₂ and AlN) to about 1 over (Nb₂O₅), so whether a level near an edge is in a real film's gap isn't settled.", "check_against_measurements": "In HSE06, eleven vertical levels in amorphous oxides were 0.9 eV from measured absorption, photoemission and detrapping energies (root mean square), which misses our bar of 0.6, though an absorption also has the attraction that these leave out. The error in a change was 1.2 eV, against 2.1 for predicting none. HSE06's thermodynamic levels in two silicate glasses failed against redox potentials in melts: under 80% of pairs were in order, and changes were worse than predicting none. A melt compensates each charge and these cells don't, and the errors follow the defect's charge, by about 1 eV for each unit.", "definitions": "A level is the Fermi level at which two relaxed charges are equal in energy, whatever barrier lies between them. A vertical level keeps the atoms of its first charge, and has no attraction between electron and hole. Each method's edges are its own highest filled and lowest empty levels of the same cell with nothing added. They can be tail states, and they and the film's own traps can lie on the miscoordinated atoms that a fast quench leaves. U is the level at which a charge gains an electron less that at which it loses one. It is given only at sites where every carrier is on or beside the defect, and the spin on the Sc changes in both steps with no bond between anions made or broken, so its mean needn't be the difference of the mean levels. A carrier counts as spread if under about half of it lies in a sphere of 15 atoms' volume. So small a cell can't hold a shallow, hydrogen-like state. A state with no unpaired electron is spin-restricted. Each method has its own state of each charge, which is the lowest that it found, except that one with a spread carrier has to be 0.7 eV lower to count, and one with a carrier trapped elsewhere 0.5 eV. Charges that weren't tried can be lower, as the film itself can trap further carriers. A bond is any contact within 0.45 Å of the covalent radii's sum that no third atom bridges at over 80°. Formation energies have the Fermi level at the method's own valence edge, and exchange atoms with hcp Sc and fcc Al. They leave out what the glass itself gained, where undoing the defect shows a gain. If the Sc held all the change, its formal valence would be the charge plus 3. An atom's spin or share is that in its Voronoi cell.", "charges_tried": ["+1", "0", "−1"], "site": "5 of 6", "place_angstrom": [8.54, 0.95, 3.16], "bonds_of_the_Al_that_was_there_in_r2scan": "O at 1.70, O at 1.72, O at 1.75, O at 1.80 Å", "the_host_cells_atoms_by_number_of_bonds_in_r2scan": {"Al": {"4": 24, "5": 18, "6": 2}, "O": {"2": 4, "3": 58, "4": 4}}, "structure_before_relaxing_made_from_the_r2scan_host": {"lattice_angstrom": [[10.76, 0.053, -0.124], [0.053, 10.451, 0.085], [-0.123, 0.085, 10.452]], "positions_angstrom": {"Al1": [5.57, 2.21, 2.63], "Al2": [6.56, 7.58, 10.44], "Al3": [8.26, 2.24, 7.97], "Al4": [1.29, 0.27, 4.81], "Al5": [3.82, 8.8, 1.04], "Al6": [1.55, 2.89, 6.32], "Al7": [9.18, 9.46, 0.87], "Al8": [4.74, 8.93, 8.48], "Al9": [1.46, 7.59, 5.53], "Al10": [5.71, 5.03, 8.74], "Al11": [4.79, 2.95, 6.31], "Al12": [0.52, 2.79, 3.82], "Al13": [7.01, 4.79, 1.19], "Al14": [9.42, 7.19, 7.05], "Al15": [5.37, 8.27, 4.06], "Al16": [2.75, 3.85, 2.06], "Al17": [10.48, 10.25, 8.64], "Al18": [10.44, 5.08, 5.86], "Al19": [2.83, 6.94, 2.74], "Al20": [4.54, 10.47, 5.92], "Al21": [7.46, 10.22, 8.78], "Al22": [10.41, 4.63, 1.31], "Al23": [8.62, 9.51, 6.16], "Al24": [3.4, 6.16, 10.21], "Al25": [3.14, 4.82, 4.74], "Al26": [3.12, 3.59, 9.37], "Al27": [5.78, 2.25, 10.0], "Al28": [2.93, 1.21, 8.31], "Al29": [8.92, 5.18, 9.27], "Al30": [6.13, 7.31, 6.44], "Al31": [6.01, 5.14, 3.85], "Al32": [3.06, 6.56, 7.48], "Al33": [6.32, 10.14, 1.97], "Al34": [1.05, 0.19, 1.58], "Al35": [1.97, 8.87, 8.66], "Al36": [7.49, 4.44, 6.65], "Al37": [0.41, 7.01, 9.93], "Al38": [7.26, 1.35, 5.45], "Al39": [3.32, 0.72, 3.01], "Al40": [8.61, 3.69, 3.66], "Al41": [7.81, 7.52, 2.64], "Al42": [0.09, 2.44, 9.64], "Al43": [0.0, 8.19, 3.4], "O44": [5.49, 1.46, 5.67], "O45": [1.37, 1.04, 3.14], "O46": [6.76, 8.82, 3.2], "O47": [6.01, 1.39, 1.1], "O48": [0.59, 1.65, 5.54], "O49": [2.71, 6.13, 5.79], "O50": [1.42, 7.17, 3.69], "O51": [3.29, 5.27, 3.04], "O52": [8.05, 2.66, 6.27], "O53": [7.42, 4.56, 4.71], "O54": [8.45, 0.11, 4.7], "O55": [7.04, 1.45, 9.08], "O56": [8.14, 3.91, 8.41], "O57": [0.55, 8.76, 9.71], "O58": [2.18, 8.19, 7.05], "O59": [5.66, 6.67, 4.78], "O60": [8.12, 8.06, 0.96], "O61": [2.06, 6.72, 9.09], "O62": [5.58, 8.93, 0.88], "O63": [3.78, 5.03, 8.49], "O64": [10.69, 9.37, 1.88], "O65": [9.83, 6.63, 8.74], "O66": [9.94, 9.14, 7.24], "O67": [5.09, 0.41, 3.1], "O68": [5.96, 3.98, 10.24], "O69": [1.73, 2.61, 9.02], "O70": [7.2, 2.04, 3.66], "O71": [0.63, 9.15, 4.82], "O72": [3.06, 0.19, 4.79], "O73": [4.6, 7.49, 7.51], "O74": [3.69, 2.42, 2.53], "O75": [8.96, 9.92, 9.63], "O76": [0.31, 1.04, 0.32], "O77": [3.44, 9.02, 9.66], "O78": [9.87, 1.58, 8.32], "O79": [6.56, 5.89, 7.41], "O80": [1.49, 0.12, 8.21], "O81": [6.68, 6.2, 2.35], "O82": [2.82, 10.17, 1.64], "O83": [3.09, 4.43, 0.42], "O84": [3.17, 2.38, 6.88], "O85": [5.46, 9.03, 5.64], "O86": [3.96, 8.22, 3.06], "O87": [7.87, 7.94, 6.38], "O88": [8.11, 0.08, 1.75], "O89": [8.69, 4.37, 1.95], "O90": [10.12, 4.03, 10.1], "O91": [0.2, 6.18, 1.0], "O92": [7.58, 5.92, 10.23], "O93": [5.14, 6.53, 10.01], "O94": [4.21, 10.43, 7.67], "O95": [2.98, 7.2, 1.03], "O96": [8.94, 5.47, 6.64], "O97": [10.19, 4.22, 4.36], "O98": [4.72, 4.14, 5.0], "O99": [0.75, 4.2, 7.04], "O100": [7.59, 0.22, 7.0], "O101": [0.03, 6.78, 6.06], "O102": [9.26, 7.51, 3.5], "O103": [5.93, 3.94, 2.46], "O104": [5.82, 3.59, 7.51], "O105": [4.11, 2.1, 9.4], "O106": [0.99, 3.67, 2.22], "O107": [6.44, 8.82, 8.99], "O108": [2.01, 3.51, 4.68], "O109": [9.7, 2.19, 3.15], "Sc110": [8.54, 0.95, 3.16]}}, "gap_in_hse06_ev": 5.31, "gap_in_r2scan_ev": 4.22, "levels": [{"charges": "+1/0", "above_valence_edge_in_hse06_ev": 0.49, "below_conduction_edge_in_hse06_ev": 4.82, "above_valence_edge_in_r2scan_ev": -0.18, "notes_on_hse06": ["Here a carrier lies mainly on the film's atoms beyond the defect's first neighbours at charge +1, in a trap that the film has anyway or that the defect made."]}, {"charges": "0/−1", "above_valence_edge_in_hse06_ev": 5.37, "below_conduction_edge_in_hse06_ev": -0.06, "above_valence_edge_in_r2scan_ev": 4.47, "notes_on_hse06": ["Here it lies above the conduction edge, so charge −1 is at best metastable."]}], "vertical_levels": [{"from_charge": "−1", "to_charge": "0", "above_valence_edge_in_hse06_ev": 3.79, "below_conduction_edge_in_hse06_ev": 1.52}], "states_in_hse06": [{"charge": "+1", "unpaired_electrons": 1, "carriers": "some trapped elsewhere in the film", "lowest_of_the_charges_tried_at_fermi_levels": "below 0.49 eV", "formation_energy_in_r2scan_ev": 0.14, "correction_included_in_hse06_ev": 0.33, "bonds_of_the_added_Sc": "O at 1.87, O at 1.93, O at 1.94, O at 2.11, O at 2.66 Å", "atoms_with_most_spin": [{"atom": "O96", "spin": 0.64, "from_the_added_atom_angstrom": 5.9, "bonds": "Al at 1.79, Al at 1.84, Al at 2.02 Å"}, {"atom": "O56", "spin": 0.3, "from_the_added_atom_angstrom": 6.2, "bonds": "Al at 1.75, Al at 1.83, Al at 1.96 Å"}], "other_minima": [{"uncorrected_energy_over_this_in_hse06_ev": 0.13, "unpaired_electrons": 1}, {"uncorrected_energy_over_this_in_hse06_ev": 0.72, "unpaired_electrons": 1}], "unpaired_electrons_tried_in_either_method": [1], "starts": {"HSE06": 3, "r²SCAN": 9}, "largest_force_ev_per_angstrom": 0.03, "relaxed_positions_of_atoms_that_moved_over_0.15_angstrom": {"Al23": [8.55, 9.53, 6.31], "Al36": [7.36, 4.4, 6.57], "O54": [8.38, 0.05, 4.83], "O55": [7.12, 1.55, 9.15], "O56": [8.31, 3.99, 8.23], "O64": [10.56, 9.49, 1.97], "O88": [7.97, 0.03, 1.41], "O100": [7.61, 0.3, 7.13], "O109": [9.77, 2.28, 3.06], "Sc110": [8.78, 0.69, 3.04]}}, {"charge": "0", "unpaired_electrons": 0, "lowest_of_the_charges_tried_at_fermi_levels": "above 0.49 eV", "formation_energy_in_r2scan_ev": -0.04, "bonds_of_the_added_Sc": "O at 1.88, O at 1.93, O at 1.95, O at 2.09, O at 2.67 Å", "unpaired_electrons_tried_in_either_method": [0], "starts": {"HSE06": 1, "r²SCAN": 8}, "largest_force_ev_per_angstrom": 0.059, "relaxed_positions_of_atoms_that_moved_over_0.15_angstrom": {"Al11": [4.8, 2.92, 6.46], "Al23": [8.47, 9.52, 6.34], "Al27": [5.68, 2.31, 9.88], "Al36": [7.64, 4.48, 6.55], "O54": [8.35, 0.06, 4.86], "O64": [10.57, 9.51, 1.97], "O69": [1.63, 2.65, 8.91], "O79": [6.43, 5.65, 7.26], "O87": [7.8, 7.91, 6.54], "O88": [7.98, 0.03, 1.43], "O98": [4.78, 4.16, 5.18], "O100": [7.56, 0.29, 7.16], "O104": [5.59, 3.31, 7.93], "O105": [3.93, 2.04, 9.52], "Sc110": [8.77, 0.69, 3.07]}}, {"charge": "−1", "unpaired_electrons": 1, "carriers": "on or beside the defect", "formation_energy_in_r2scan_ev": 4.43, "correction_included_in_hse06_ev": 0.11, "bonds_of_the_added_Sc": "O at 1.92, O at 1.98, O at 1.98, O at 2.32, O at 2.74 Å", "atoms_with_most_spin": [{"atom": "Sc110", "spin": 0.45}, {"atom": "Al4", "spin": 0.11, "from_the_added_atom_angstrom": 3.4, "bonds": "O at 1.72, O at 1.73, O at 1.81, O at 1.83 Å"}], "unpaired_electrons_tried_in_either_method": [1], "starts": {"HSE06": 1, "r²SCAN": 8}, "largest_force_ev_per_angstrom": 0.025, "relaxed_positions_of_atoms_that_moved_over_0.15_angstrom": {"Al3": [8.15, 2.13, 7.92], "Al7": [9.21, 9.3, 0.83], "Al11": [4.79, 2.93, 6.49], "Al21": [7.45, 10.27, 9.02], "Al23": [8.4, 9.55, 6.36], "Al36": [7.64, 4.47, 6.52], "Al38": [7.12, 1.47, 5.23], "O52": [7.87, 2.67, 6.23], "O54": [8.1, 0.06, 4.88], "O55": [7.12, 1.49, 9.3], "O60": [8.15, 7.91, 0.92], "O71": [0.89, 9.11, 4.87], "O79": [6.42, 5.62, 7.25], "O87": [7.77, 7.92, 6.56], "O88": [8.05, -0.04, 1.51], "O92": [7.5, 5.86, 10.1], "O98": [4.79, 4.14, 5.2], "O100": [7.59, 0.31, 7.28], "O102": [9.27, 7.66, 3.5], "O104": [5.61, 3.28, 7.96], "O105": [3.95, 2.02, 9.53], "O109": [9.76, 2.3, 3.06], "Sc110": [8.94, 0.57, 3.17]}}]}